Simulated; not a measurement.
{"series": "Binding of L, with a charge of 0, to give Ti(III) with 1 × L, at a net charge of +3", "what_changes": "the ligand L", "about": "These values are gathered from the members' own records, and the series may have further members that aren't given here. A pair of members is compared in the methods that have both. The methods disagree on it if two put it in opposite orders, each by more than any stated margin, and it's otherwise too close to tell if one is within that margin. Signs are counted likewise. A percentage is null where the mean size is within the margin. Agreement between methods doesn't show that they're right.", "quantities": [{"quantity": "log₁₀ K of binding, with 12 outer waters", "methods_and_checks": ["Single points in def2-TZVPD and SMD water, with any CCSD(T) in a local approximation (DLPNO) and near its basis limit, on B3LYP-D4's structures and vibrations of the lowest forms that a learned potential proposed, at 25 °C. Any CCSD(T) has ωB97M-V's outer waters. All methods share their arrangements, which scatter by about 6 kJ/mol a solute, so small differences between members may be chance. Against 553 binding constants that were measured, or follow from measured constants, ωB97M-V's values with 12 outer waters were 2.5 powers of ten off on average (50% of their mean size), with a mean error of +1.8. The other methods' average misses were: PBE0-D3(BJ) 3.3, r²SCAN-D4 2.9, CCSD(T) 2.5 (on 131). Between like-charged cases that differ only in the ion or the ligand, the 2741 changes were off by 67% of their measured mean size, and 92% of the 1754 of a power of ten or more had the right sign. Within one oxidation state, the 2708 changes were off by 67% of their measured mean size, and 92% of the 1736 of a power of ten or more had the right sign. The check of ωB97M-V, whose marks were 2 powers of ten, 50% and 85%, was missed."], "members": [{"member": "ammonia, as NH₃", "note": "[Ti(H₂O)₆]³⁺ + NH₃ ⇌ [Ti(NH₃)(H₂O)₅]³⁺ + H₂O.", "ωB97M-V": 2.0, "PBE0-D3(BJ)": 2.2, "r²SCAN-D4": 2.0}, {"member": "hydroxylamine, as NH₂OH", "note": "[Ti(H₂O)₆]³⁺ + NH₂OH ⇌ [Ti(NH₂OH)(H₂O)₅]³⁺ + H₂O.", "ωB97M-V": 3.7, "PBE0-D3(BJ)": 4.2, "r²SCAN-D4": 4.5}], "agreement": {"margin": 0.5, "all methods": {"on_each_member's_sign": {"agree": 2, "disagree": 0}, "on_each_pair's_order": {"agree": 1, "disagree": 0}}, "PBE0-D3(BJ) against ωB97M-V": {"on_each_member's_sign": {"agree": 2, "disagree": 0}, "on_each_pair's_order": {"agree": 1, "disagree": 0}, "mean_difference": 0.35, "mean_absolute_difference_as_percent_of_the_mean_size": 12.3, "mean_absolute_difference_in_changes_between_members_as_percent_of_their_mean_size": 17.6}, "r²SCAN-D4 against ωB97M-V": {"on_each_member's_sign": {"agree": 2, "disagree": 0}, "on_each_pair's_order": {"agree": 1, "disagree": 0}, "mean_difference": 0.4, "mean_absolute_difference_as_percent_of_the_mean_size": 14.0, "mean_absolute_difference_in_changes_between_members_as_percent_of_their_mean_size": 47.1}}}, {"quantity": "log₁₀ K of binding, with no outer waters", "methods_and_checks": ["Single points in def2-TZVPD and SMD water, with any CCSD(T) in a local approximation (DLPNO) and near its basis limit, on B3LYP-D4's structures and vibrations of the lowest forms that a learned potential proposed, at 25 °C. Each species' form was chosen by ωB97M-V, allowing for outer waters, and so needn't be its lowest without them, or in another method. Against 553 binding constants that were measured, or follow from measured constants, ωB97M-V's values with no outer waters were 9.3 powers of ten off on average (185% of their mean size), with a mean error of +9.3. The other methods' average misses were: PBE0-D3(BJ) 10.0, r²SCAN-D4 10.1, LC-ωPBE-D3(BJ) 10.4, CCSD(T) 9.1 (on 188). Between like-charged cases that differ only in the ion or the ligand, the 2741 changes were off by 121% of their measured mean size, and 93% of the 1754 of a power of ten or more had the right sign. Within one oxidation state, the 2708 changes were off by 120% of their measured mean size, and 93% of the 1736 of a power of ten or more had the right sign. The check of ωB97M-V, whose marks were 2 powers of ten, 50% and 85%, was missed."], "members": [{"member": "ammonia, as NH₃", "note": "[Ti(H₂O)₆]³⁺ + NH₃ ⇌ [Ti(NH₃)(H₂O)₅]³⁺ + H₂O.", "ωB97M-V": 4.4, "PBE0-D3(BJ)": 5.2, "r²SCAN-D4": 4.4, "LC-ωPBE-D3(BJ)": 5.3}, {"member": "hydroxylamine, as NH₂OH", "note": "[Ti(H₂O)₆]³⁺ + NH₂OH ⇌ [Ti(NH₂OH)(H₂O)₅]³⁺ + H₂O.", "ωB97M-V": 6.0, "PBE0-D3(BJ)": 7.4, "r²SCAN-D4": 7.9, "LC-ωPBE-D3(BJ)": 7.0}], "agreement": {"margin": 0.5, "all methods": {"on_each_member's_sign": {"agree": 2, "disagree": 0}, "on_each_pair's_order": {"agree": 1, "disagree": 0}}, "PBE0-D3(BJ) against ωB97M-V": {"on_each_member's_sign": {"agree": 2, "disagree": 0}, "on_each_pair's_order": {"agree": 1, "disagree": 0}, "mean_difference": 1.1, "mean_absolute_difference_as_percent_of_the_mean_size": 21.2, "mean_absolute_difference_in_changes_between_members_as_percent_of_their_mean_size": 37.5}, "r²SCAN-D4 against ωB97M-V": {"on_each_member's_sign": {"agree": 2, "disagree": 0}, "on_each_pair's_order": {"agree": 1, "disagree": 0}, "mean_difference": 0.95, "mean_absolute_difference_as_percent_of_the_mean_size": 18.3, "mean_absolute_difference_in_changes_between_members_as_percent_of_their_mean_size": 118.8}, "LC-ωPBE-D3(BJ) against ωB97M-V": {"on_each_member's_sign": {"agree": 2, "disagree": 0}, "on_each_pair's_order": {"agree": 1, "disagree": 0}, "mean_difference": 0.95, "mean_absolute_difference_as_percent_of_the_mean_size": 18.3, "mean_absolute_difference_in_changes_between_members_as_percent_of_their_mean_size": 6.3}}}, {"quantity": "the product's shortest bond from the centre to that ligand, in Å", "methods_and_checks": ["B3LYP-D4 in C-PCM water, with no outer waters. Each species' form was chosen by ωB97M-V, allowing for outer waters, and so needn't be its lowest without them, or in another method."], "members": [{"member": "ammonia, as NH₃", "note": "In [Ti(NH₃)(H₂O)₅]³⁺.", "B3LYP-D4": 2.156}, {"member": "hydroxylamine, as NH₂OH", "note": "In [Ti(NH₂OH)(H₂O)₅]³⁺.", "B3LYP-D4": 1.918}]}]}